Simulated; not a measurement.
{"formula": "LaCuO3", "space_group": "Pm-3m", "property": "shifts of the vibrations at Γ with pressure", "method": {"name": "harmonic modes at Γ, from force constants by displacements in r²SCAN, in cells with 1% less and more volume, with the shape and atoms relaxed, in the same magnetic order", "program": "The DFT code, with our own scripts for the modes and their slopes", "known_error": "We haven't tested a magnet's slopes against measurement, but in 14 insulators without moments, half of 62 measured slopes, all under 10 cm⁻¹ per GPa, were met within 0.4."}, "notes": ["A Grüneisen parameter is −d ln ν/d ln V, and a slope is that times the frequency over the bulk modulus, both at zero pressure and 0 K.", "In our tests, two codes' Grüneisen parameters differed by up to 0.15 for lines above 170 cm⁻¹, and mostly by up to 0.4 for those from 90 to 150, and none under 90 was compared. For a line near 90 cm⁻¹ that pressure softens fast, they were −5.9 and −4.4.", "Polar modes are taken at their transverse frequencies.", "The magnetic order lowers the symmetry, and so splits some lines. Their means are given.", "The remaining notes are on the crystal's structure and ground state.", "A real form can lie above another if it is made at high pressure or temperature. DFT can also misrank two forms, as r²SCAN puts rutile above anatase, and hcp Co above bcc.", "r²SCAN can choose the wrong magnetic order, or give one to a crystal that really has none."], "caution": "Some of these results are doubtful; see the notes after them.", "values": {"highest_mode_slope_cm-1_per_GPa": 6.8, "highest_mode_gruneisen_parameter": 2.1, "least_gruneisen_parameter_of_modes_from_50_cm-1": 1.09, "modes": [{"frequency_cm-1": 115, "symmetry": "T1u", "allowed_in": "infrared", "gruneisen_parameter": 6.2, "slope_cm-1_per_GPa": 3.7, "kinetic_energy_and_motion": "La 44%, O 31%, Cu 25%"}, {"frequency_cm-1": 226, "symmetry": "T2u", "allowed_in": "neither Raman nor infrared", "gruneisen_parameter": 2.39, "slope_cm-1_per_GPa": 2.8, "kinetic_energy_and_motion": "O 100%"}, {"frequency_cm-1": 322, "symmetry": "T1u", "allowed_in": "infrared", "gruneisen_parameter": 1.09, "slope_cm-1_per_GPa": 1.8, "kinetic_energy_and_motion": "O 62%, Cu 37%"}, {"frequency_cm-1": 628, "symmetry": "T1u", "allowed_in": "infrared", "gruneisen_parameter": 2.1, "slope_cm-1_per_GPa": 6.8, "kinetic_energy_and_motion": "O 88%; stretches Cu–O"}], "bulk_modulus_GPa": 194}, "structure": {"cell": {"a": 3.841}, "sites": [["La", "1a", 0, 0, 0], ["Cu", "1b", 0.5, 0.5, 0.5], ["O", "3c", 0, 0.5, 0.5]], "relaxed_in": "r²SCAN", "starting_structure": "a measured one from the Crystallography Open Database"}, "ground_state": {"method": "r²SCAN", "program": "dft", "energy_above_hull_meV_per_atom": 18, "magnetic_order": "antiferromagnetic"}, "notes_on_the_results": {"notes": ["Its harmonic spectrum, by frozen waves, has a mode of 163i cm⁻¹ at R, so the crystal may distort at 0 K, and all of this is for the undistorted structure.", "The remaining notes are on the crystal's structure and ground state.", "The crystal's relaxation began in space group P4/mmm with 5 atoms in the primitive cell, and ended within 0.03 Å of the higher symmetry of space group Pm-3m.", "The crystal lies 18 meV per atom above another structure of this formula, a measured one (COD 1551940) in space group R-3c.", "Without a U, the gap in r²SCAN of a compound with moments on an open d shell can be several times too narrow."]}, "run_times": {"this_property": ["r²SCAN relaxation in a fixed cell, 5 runs (10 atoms, 7×7×7 k-mesh, spin-polarised, 1 step): 7 to 10 s each on 16 vCPUs (AMD EPYC), summing to 42 s.", "r²SCAN finite-difference Γ-point phonons with their ground state, 3 runs (10 atoms, 192 k-points, spin-polarised): 2.1 to 3.1 min each on 16 vCPUs (AMD EPYC), summing to 8.1 min.", "Together these used 2.3 vCPU-hours."]}}